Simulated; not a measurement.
{"formula": "NpH3CPO5", "space_group": "P-1", "property": "electric field gradients and quadrupole couplings", "method": {"name": "r²SCAN+rVV10", "program": "dft", "known_error": "In our tests on 74 crystals, none a known magnet or with a U, 83 quadrupole couplings lay typically 10% from the measured ones, but small ones can be far off, and in four salts with nearly degenerate d orbitals Fe's Mössbauer splittings were mostly 1.6 to 3 times too large."}, "notes": ["The gradients are for atoms at rest. Vzz is the tensor's principal value of largest size. A coupling is the size of eQVzz/h, for the isotope's tabulated quadrupole moment Q (Stone, IAEA, INDC(NDS)-0833, 2021). A site's number counts its element's sites in the structure's order.", "Spin–orbit coupling is left out, which can move the gradients at and beside Np. In our tests it moved some heavy elements' by next to nothing, and Bi's in Bi₂Se₃ by over half.", "The gradients are those of the magnetic state, whose order, uneven filling of the orbitals or slight distortion can give a site a gradient or an asymmetry that the structure's symmetry forbids. Where it makes a site's atoms differ, the largest is given. An NQR line leaves out the hyperfine field of that order, which would split it.", "Our tests had no ²H. Where water or a CH₃, NH₃ or NH₄ group turns, a measured coupling is an average, and can be far smaller.", "The remaining notes are on the crystal's structure and ground state.", "A partly filled 5f shell has several states in r²SCAN, and a calculation can end in one that is up to 0.1 eV per atom above the lowest, with another gap and another ranking of the magnetic orders.", "The ground state's moments on neptunium are the spins alone, without the orbital moments that spin–orbit coupling brings. The real moments on neptunium, and their order, may be quite different, or they may vanish.", "r²SCAN puts the filled 5f levels of neptunium too high and the empty ones too low, so the real gap may be much wider than r²SCAN's, as it was by 1.5 to 2 eV in our tests of three dioxides.", "With spin–orbit coupling a gap in r²SCAN+rVV10 is usually too narrow, so it needn't be nearer the real one than the gap without.", "r²SCAN+rVV10 can choose the wrong magnetic order, or give one to a crystal that really has none."], "structure": {"cell": {"a": 6.244, "b": 6.67, "c": 7.059, "alpha": 90.68, "beta": 100.65, "gamma": 97.5}, "sites": [["Np", "2i", 0.0222, 0.3541, 0.253], ["H", "2i", 0.4081, 0.0831, 0.6895], ["H", "2i", 0.4194, 0.1219, 0.9415], ["H", "2i", 0.4529, 0.3334, 0.7942], ["C", "2i", 0.3677, 0.1806, 0.7993], ["P", "2i", 0.0806, 0.1905, 0.7594], ["O", "2i", 0.014, 0.3168, 0.5809], ["O", "2i", 0.026, 0.32, 0.923], ["O", "2i", 0.0511, 0.0197, 0.2592], ["O", "2i", 0.2642, 0.7013, 0.7983], ["O", "2i", 0.308, 0.4112, 0.3048]], "relaxed_in": "r²SCAN+rVV10", "starting_structure": "a measured one from the Crystallography Open Database"}, "values": {"sites": {"Np": {"Vzz_1e21_V_per_m2": null}, "H1": {"Vzz_1e21_V_per_m2": 2.82, "asymmetry": 0.01, "isotope": "2H", "quadrupole_coupling_size_MHz": 0.195, "highest_NQR_line_MHz": 0.147}, "H2": {"Vzz_1e21_V_per_m2": 2.84, "asymmetry": 0.02, "isotope": "2H", "quadrupole_coupling_size_MHz": 0.196, "highest_NQR_line_MHz": 0.148}, "H3": {"Vzz_1e21_V_per_m2": 2.73, "asymmetry": 0.02, "isotope": "2H", "quadrupole_coupling_size_MHz": 0.189, "highest_NQR_line_MHz": 0.142}, "C": {"Vzz_1e21_V_per_m2": 0.64, "asymmetry": 0.64}, "P": {"Vzz_1e21_V_per_m2": -4.26, "asymmetry": 0.74}, "O1": {"Vzz_1e21_V_per_m2": 8.09, "asymmetry": 0.71, "Vzz_axis": "towards a neighbouring P", "isotope": "17O", "quadrupole_coupling_size_MHz": 5.01, "highest_NQR_line_MHz": 1.39}, "O2": {"Vzz_1e21_V_per_m2": 8.11, "asymmetry": 0.69, "Vzz_axis": "towards a neighbouring P", "isotope": "17O", "quadrupole_coupling_size_MHz": 5.02, "highest_NQR_line_MHz": 1.4}, "O3": {"Vzz_1e21_V_per_m2": 7.91, "asymmetry": 0.36, "Vzz_axis": "towards a neighbouring P", "isotope": "17O", "quadrupole_coupling_size_MHz": 4.89, "highest_NQR_line_MHz": 1.43}, "O4": {"Vzz_1e21_V_per_m2": 0.96, "asymmetry": 0.65, "Vzz_axis": "towards a neighbouring Np", "isotope": "17O", "quadrupole_coupling_size_MHz": 0.596, "highest_NQR_line_MHz": 0.167}, "O5": {"Vzz_1e21_V_per_m2": 1.11, "asymmetry": 0.17, "Vzz_axis": "towards a neighbouring Np", "isotope": "17O", "quadrupole_coupling_size_MHz": 0.688, "highest_NQR_line_MHz": 0.205}}}, "ground_state": {"method": "r²SCAN+rVV10", "program": "dft", "energy_above_hull_meV_per_atom": 210, "magnetic_order": "antiferromagnetic"}, "notes_on_the_results": {"notes": ["In 10²¹ V/m², Vzz comes out as +102 (asymmetry 0.12) at Np. That isn't given as a value, since the f shell may be partly filled, and this calculation can't be relied on for which of its orbitals are filled.", "By Löwdin's projections, O1's p orbital along the axis of Vzz holds 1.53 electrons, and the two across it 1.74 each on average; O2's p orbital along the axis of Vzz holds 1.53 electrons, and the two across it 1.74 each on average; O3's p orbital along the axis of Vzz holds 1.52 electrons, and the two across it 1.74 each on average. These counts move charge from anions to cations, so they compare only between sites with like neighbours, and to about 0.03 electron. In our tests such counts followed large changes of a gradient, but not always those of about 10%."]}, "run_times": {"this_property": ["r²SCAN+rVV10 single point with electric field gradients (22 atoms, 144 k-points, spin-polarised): 1.8 min on 16 vCPUs (AMD EPYC).", "r²SCAN+rVV10 single point (22 atoms, 144 k-points, spin-polarised): 2.1 min on 16 vCPUs (AMD EPYC).", "Together these used 62 vCPU-minutes."]}}